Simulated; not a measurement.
{"material": "amorphous Si oxynitride with 40% N", "nominal_atomic_percent": {"N": 25.0, "O": 37.5, "Si": 37.5}, "how_its_cells_were_made": "The learned potential PET-MAD-S 1.6 cooled 6 melts of about 96 atoms (starting temperature 3600 to 4100 K) at 78 to 90 K/ps, with its pressure corrected to DFT's, to 45% of their starting temperature, and then to 300 K in a few ps. VASP, in r²SCAN+rVV10 without spin, then relaxed each glass's atoms and volume at 0 K. Springs kept the hot anions from pairing. So fast a quench leaves more disorder than a real glass has, and the composition may really crystallise or unmix.", "cell": "Number 4 of 6. One cell's values scatter about the glass's.", "atoms_in_the_cell": {"N": 24, "O": 36, "Si": 36}, "structure": {"method": "A learned potential's quench, last relaxed in r²SCAN+rVV10 by our DFT code.", "cubic_cell_side_angstrom": 10.442, "positions_angstrom": {"N": [[4.02, 0.55, 5.93], [6.49, 1.93, 10.41], [4.0, 1.0, 0.58], [2.01, 2.39, 9.45], [1.21, 0.61, 5.34], [10.29, 3.61, 3.33], [9.56, 5.51, 5.28], [8.03, 2.42, 4.31], [1.26, 5.51, 2.69], [8.05, 10.06, 3.15], [0.61, 9.92, 9.76], [9.19, 9.58, 5.85], [2.05, 2.79, 1.65], [3.44, 6.17, 1.04], [0.19, 8.79, 4.05], [6.63, 0.25, 5.22], [8.14, 5.24, 2.99], [5.76, 1.67, 2.88], [0.55, 4.54, 8.01], [5.06, 3.18, 5.4], [2.45, 2.72, 6.82], [4.3, 3.59, 0.15], [6.42, 9.21, 7.1], [7.55, 3.74, 6.78]], "O": [[8.31, 5.76, 8.27], [4.52, 7.16, 8.83], [3.61, 8.75, 0.34], [8.67, 3.26, 9.35], [3.33, 6.69, 6.45], [8.11, 7.63, 4.34], [1.94, 7.44, 9.31], [4.42, 4.14, 2.82], [4.87, 2.35, 8.06], [8.46, 6.07, 0.42], [8.8, 9.09, 0.78], [3.22, 2.03, 3.97], [10.11, 2.91, 6.08], [3.17, 4.86, 8.46], [8.2, 1.24, 7.02], [2.86, 10.43, 8.74], [2.23, 8.77, 5.47], [0.73, 8.79, 7.29], [6.37, 4.27, 9.15], [8.27, 3.01, 1.6], [6.05, 5.38, 1.19], [3.25, 6.92, 3.78], [1.4, 4.82, 5.34], [5.28, 9.77, 9.27], [6.24, 10.03, 1.26], [5.38, 5.3, 7.13], [7.13, 7.79, 9.37], [6.65, 5.56, 5.04], [9.19, 1.12, 0.19], [1.67, 8.03, 1.93], [4.77, 8.52, 5.13], [2.64, 10.04, 3.31], [0.45, 1.16, 7.77], [7.04, 7.63, 1.98], [0.41, 10.38, 1.91], [9.81, 7.63, 9.18]], "Si": [[5.46, 2.98, 9.48], [8.47, 6.84, 9.45], [3.87, 10.12, 9.97], [9.96, 10.21, 0.57], [0.36, 5.1, 4.11], [5.98, 8.53, 8.58], [8.1, 6.04, 4.51], [1.24, 9.33, 2.82], [0.71, 8.45, 8.85], [5.31, 9.86, 5.85], [2.78, 0.57, 4.63], [8.15, 2.33, 0.13], [1.08, 3.86, 2.23], [3.36, 7.71, 5.19], [7.42, 6.08, 1.67], [3.3, 7.3, 10.17], [4.04, 5.95, 7.66], [1.97, 3.7, 8.25], [4.1, 2.2, 6.58], [0.17, 4.69, 6.45], [1.44, 0.81, 8.99], [2.45, 6.69, 2.39], [7.51, 9.18, 1.78], [8.43, 2.51, 6.01], [8.63, 3.54, 3.06], [3.02, 2.45, 0.39], [7.76, 10.21, 6.44], [4.55, 4.81, 1.31], [4.64, 2.79, 3.74], [5.61, 1.09, 1.23], [7.11, 0.99, 3.8], [1.0, 1.86, 6.42], [0.62, 9.38, 5.72], [7.8, 4.24, 8.4], [6.13, 4.39, 6.02], [8.96, 9.02, 4.26]]}}, "density": {"method": "The volume that VASP's r²SCAN+rVV10 gave after the learned potential's quench.", "known_error": "It was 4% from the measured density (root mean square) in 45 oxide glasses and dense films.", "g_per_cm3": 2.81}, "thermal_conductivity": {"method": "Calculated by the harmonic theory of Allen and Feldman, in r²SCAN+rVV10 without spin, by our plane-wave PAW DFT code. That relaxed the cell's atoms again at its volume, to 0.003 eV/Å, and found its force constants by perturbation theory, at 500 eV and Γ. They were interpolated to 4×4×4 wavevectors, with the long-ranged forces of the Born charges. A mode's diffusivity sums its couplings to the others by the heat flux, and we gave that sum's delta function a Gaussian's standard deviation of 1.7 meV, which is four spacings of the lower half of the modes. The modes have Bose–Einstein statistics, and the structure is frozen at every temperature. Anharmonicity, the long free paths of sound waves, any electrons' heat and a film's interfaces are left out.", "known_error": "It usually reads low, and it failed its check on films. For about 55 bulk oxide glasses at room temperature, it gave a median 0.8 of the measured value, and 0.65 to 1.1 for eight in ten. About a quarter of those were measured as diffusivities, which we multiplied by our own heat capacities. For 19 oxide and nitride films the median was 0.8 too, but that range was 0.5 to 1.6, and it predicted the changes between one laboratory's films no better than assuming none. In–Zn and In–Ga–Zn oxides read 0.45 to 0.75, and no oxide of Hf or Zr could be checked. Other temperatures are nearly unchecked, and the cold values can be much lower still, as Si₃N₄'s was at 100 K.", "cautions": ["Some of these results are doubtful; see the notes after them."], "at_300_k_w_per_m_k": 1.19, "along_x_y_and_z_at_300_k_w_per_m_k": [1.19, 1.17, 1.2], "by_temperature_w_per_m_k": {"100 K": 0.485, "150 K": 0.747, "200 K": 0.939, "250 K": 1.08, "300 K": 1.19, "400 K": 1.33, "500 K": 1.42, "600 K": 1.48}, "notes_on_the_results": {"cautions": ["In this cell, halving or doubling the Gaussian changes the value at 100 K by 10%."]}}, "dielectric_response": {"method": "Perturbation theory in r²SCAN+rVV10 by our DFT code, on a shifted 2×2×2 mesh, with the ions' part from the harmonic modes at Γ. One soft mode can dominate that part in a cell.", "known_error": "These weren't themselves checked against measurements. In 356 oxide cells both constants were a median 2% above those of a method in VASP, whose static constant erred by about 25% against measured oxides. That one was 1.6 to 1.8 times too high for five of nine films with much La or Zr, and only 0.4 to 0.6 of the four highest measured constants, those of Nb₂O₅, SrTa₂O₆, LaLuO₃ and a bismuth borate.", "electronic_dielectric_constant": 3.05, "static_dielectric_constant": 6.29, "mean_born_charges_e": {"N": -2.15, "O": -1.85, "Si": 3.29}}, "run_times": ["r²SCAN+rVV10 relaxation, perturbation theory with a field and Allen–Feldman sums in our DFT code (96 atoms): 296 s on 16 vCPUs (AMD EPYC)."]}